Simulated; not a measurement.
{"formula": "Ti5VRu6", "space_group": "Immm", "property": "optical response and colour of a metal", "method": {"name": "r²SCAN", "program": "dft", "known_error": "In our tests on 21 metals, its reflectance near 633 nm missed the measured one by 4 percentage points in the median, but by 19 to 28 in copper, TiN and AuAl₂, and in an earlier test by 38 in VN."}, "notes": ["The spectrum is that of independent particles, without local fields or spin–orbit coupling. The free electrons' damping isn't calculated, but taken as 0.1 eV. The transitions between bands are smeared by 0.1 eV, and their lifetimes, which would smooth peaks and dips, are left out.", "A reflectance is a flat surface's at normal incidence, and the colour is that of its mirror reflection in daylight. They and ε are means over polarisations. The film is free-standing and has that mean ε, and the sunlight is AM1.5G. The sphere is far smaller than the wavelength, and a value for a range is a mean over photon energy.", "The lowest plasmon is taken as the first energy at which ε₁ rises through zero with an ε₂ under 2, or under 5 if that zero is sharp. The strongest peak of energy loss can lie far higher. Over 8 eV ε₁ often grazes zero, so the plasmon can be many eV wide, and another zero could have counted. Its energy hasn't been tested against measurement."], "structure": {"cell": {"a": 4.316, "b": 6.105, "c": 12.948}, "sites": [["Ti", "2a", 0, 0, 0], ["Ti", "4i", 0, 0, 0.3349], ["Ti", "4j", 0.5, 0, 0.1672], ["V", "2d", 0.5, 0, 0.5], ["Ru", "4h", 0, 0.2476, 0.5], ["Ru", "8l", 0, 0.2513, 0.1653]], "relaxed_in": "r²SCAN", "starting_structure": "a calculated one from the Alexandria database"}, "values": {"unscreened_plasma_energy_of_free_electrons_eV": 4.14, "least_unscreened_plasma_energy_over_polarisations_eV": 3.99, "polarisation_of_plasmon_and_onset": "none, as they are those of the mean ε", "lowest_plasmon_eV": 10.92, "interband_onset_eV": null, "reflectance_percent": {"450 nm": 64, "550 nm": 61, "633 nm": 59, "650 nm": 59}, "permittivity_at_633_nm": {"ε1": 26, "ε2": 38}, "interband_ε2": {"0.5 eV": 29, "0.75 eV": 28, "1 eV": 21, "1.25 eV": 21, "1.5 eV": 23, "2 eV": 39, "3 eV": 29, "5 eV": 15}, "colour_CIELAB": {"L*": 82, "a*": 0, "b*": -2, "C*": 2}, "sunlight_absorbed_by_an_opaque_piece_percent": 42, "daylight_through_a_10_nm_film_percent": 9, "width_of_hyperbolic_range_eV": 0.0, "absorption_of_a_small_sphere_in_water_um2_per_um3": {"400 to 700 nm": 6.3, "700 to 1350 nm": 2.8}, "mean_interband_ε2_from_800_to_2500_nm": 24}, "ground_state": {"method": "r²SCAN", "program": "dft", "energy_above_hull_meV_per_atom": 8, "magnetic_order": "none"}, "notes_on_the_results": {"notes": ["The free electrons' plasma energy is 4.14 eV (4.0 along a, 4.4 along b and 4.0 along c). The mean ε₁ first rises through zero at 0.77 eV, but with an ε₂ of 31 that is too damped to count as a plasmon. The lowest zero that is sharp, or has little loss, is the plasmon at 10.92 eV.", "Up to 8 eV, the mean ε₂ of the transitions between bands has a local peak of 43 at 2.5 eV. It is already over 1 at 0.3 eV, the lowest energy that is looked at, so no onset is given. A clear window, in which it stays under 1 just above the plasmon, is looked for only where the plasmon lies under 5 eV.", "Between 0.5 and 5 eV, a small sphere of it in water absorbs with its most prominent peak at 0.98 eV, where its cross-section for each volume is 3.3 μm² per μm³ and ε is 10 + 23i for the polarisation that absorbs most. By 5 eV that cross-section has risen further, to 27. The sphere's plasmon needs ε₁ near −3.5 and a small ε₂.", "From 0.73 eV to 0.80 eV, ε₁ is negative for one polarisation and positive for another. But to count as hyperbolic it has to be larger in size than ε₂ in both, and no such range is 0.05 eV wide. Within that stretch it comes nearest at 0.77 eV, where ε is −2.0 + 31i along a, 2.6 + 31i along b and 0.07 + 31i along c."]}, "run_times": {"this_property": ["r²SCAN single point with independent-particle optics (12 atoms, 360 k-points, 180-point k-mesh for the optics, 199 bands, k·p interpolation between the k-points): 4.4 min on 4 vCPUs (AMD EPYC)."]}}